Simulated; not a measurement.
{"formula": "K2(H3PO4)(SeO4)", "space_group": "Pc", "property": "spin–orbit splittings at the band edges", "method": {"name": "r²SCAN with spin–orbit coupling", "program": "dft", "known_error": "In our tests on 11 semiconductors with no atom heavier than tellurium, r²SCAN's split-off energies were typically 5% under the measured ones (in Carrier and Wei, arXiv:cond-mat/0403409), while its gaps are usually too narrow, and its spin splittings have had only one test against measurement (Sakano et al., arXiv:1205.3005)."}, "notes": ["The bands, and so the gap, were made self-consistent with spin–orbit coupling, with no atom moved.", "Coordinates of k are in the reciprocal axes of the conventional cell.", "The remaining notes are on the crystal's structure and ground state.", "The gap in r²SCAN is typically 20 to 30% too narrow, by our tests."], "values": {"r²SCAN_gap_without_the_coupling_eV": 5.1, "r²SCAN_gap_with_the_coupling_eV": 5.1, "valence_top_at": "zone-boundary point k = (0.5, 0, 0)", "conduction_bottom_at": "Γ", "valence_spin_splitting_meV": 0, "valence_spin_splitting_coefficient_α_eV_Å": "under 0.05", "conduction_spin_splitting_meV": 0, "conduction_spin_splitting_coefficient_α_eV_Å": "under 0.05"}, "structure": {"cell": {"a": 7.17, "b": 7.513, "c": 9.442, "beta": 128.23}, "sites": [["K", "2a", 0, 0.0462, 0], ["K", "2a", 0.2054, 0.4441, 0.4131], ["H", "2a", 0.4757, 0.2536, 0.8098], ["H", "2a", 0.5701, 0.2368, 0.1742], ["H", "2a", 0.7108, 0.1789, 0.6029], ["P", "2a", 0.4493, 0.0386, 0.9581], ["Se", "2a", 0.7426, 0.4554, 0.4493], ["O", "2a", 0.2517, 0.0908, 0.377], ["O", "2a", 0.4214, 0.2006, 0.0481], ["O", "2a", 0.4572, 0.1189, 0.8078], ["O", "2a", 0.4788, 0.456, 0.7952], ["O", "2a", 0.7008, 0.0415, 0.6066], ["O", "2a", 0.7439, 0.3733, 0.613], ["O", "2a", 0.7879, 0.2885, 0.359], ["O", "2a", 0.9542, 0.3981, 0.0343]], "relaxed_in": "r²SCAN", "starting_structure": "a calculated one from the Materials Project"}, "ground_state": {"method": "r²SCAN", "program": "dft", "energy_above_hull_meV_per_atom": 0, "magnetic_order": "none"}, "notes_on_the_results": {"notes": ["Without the coupling, neither edge is a threefold level that lies clear of the other bands, so no split-off energy is given.", "Spins at the valence edge: the band's two branches lie within 1 meV of each other. Near the zone-boundary point k = (0.5, 0, 0) they have no splitting that is linear in k, or one with a coefficient under 0.05 eV Å.", "Spins at the conduction edge: the band's two branches lie within 1 meV of each other. Near Γ they have no splitting that is linear in k, or one with a coefficient under 0.05 eV Å."]}, "run_times": {"this_property": ["r²SCAN+SOC single point with band energies (30 atoms, 24 k-points, with a search for the band edges over many further k-points): 79 s on 16 vCPUs (AMD EPYC)."]}}